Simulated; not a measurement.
{"formula": "K4PI", "space_group": "Pnma", "property": "electric field gradients and quadrupole couplings", "method": {"name": "r²SCAN+rVV10", "program": "dft", "known_error": "In our tests on 74 crystals, 83 quadrupole couplings of various elements lay typically 10% from the measured ones, and within 25% four times in five, though small ones can be far off."}, "notes": ["The gradients are for atoms at rest. Vzz is the tensor's principal value of largest size. A coupling is the size of eQVzz/h, for the isotope's tabulated quadrupole moment Q (Stone, IAEA, INDC(NDS)-0833, 2021). A site's number counts its element's sites in the structure's order.", "Spin–orbit coupling is left out, which can move the gradients at and beside I. In our tests it moved some heavy elements' by next to nothing, and Bi's in Bi₂Se₃ by over half."], "caution": "The crystal's structure or ground state is in some doubt; see the notes after the results.", "structure": {"cell": {"a": 8.498, "b": 5.188, "c": 20.692}, "sites": [["K", "4c", -0.0018, 0.25, 0.0589], ["K", "4c", 0.099, 0.25, 0.3665], ["K", "4c", 0.0819, 0.25, 0.7967], ["K", "4c", 0.1419, 0.25, 0.5387], ["P", "4c", 0.2516, 0.25, 0.9375], ["I", "4c", 0.2211, 0.25, 0.2024]], "relaxed_in": "r²SCAN+rVV10", "starting_structure": "a guess, made by putting other elements into another crystal's structure, and relaxing or resizing it with learned potentials"}, "values": {"sites": {"K1": {"Vzz_1e21_V_per_m2": 2.55, "asymmetry": 0.49, "isotope": "39K", "quadrupole_coupling_size_MHz": 3.72, "highest_NQR_line_MHz": 1.93}, "K2": {"Vzz_1e21_V_per_m2": 3.3, "asymmetry": 0.79, "isotope": "39K", "quadrupole_coupling_size_MHz": 4.81, "highest_NQR_line_MHz": 2.64}, "K3": {"Vzz_1e21_V_per_m2": -1.86, "asymmetry": 0.01, "isotope": "39K", "quadrupole_coupling_size_MHz": 2.72, "highest_NQR_line_MHz": 1.36}, "K4": {"Vzz_1e21_V_per_m2": 2.71, "asymmetry": 0.31, "isotope": "39K", "quadrupole_coupling_size_MHz": 3.95, "highest_NQR_line_MHz": 2.01}, "P": {"Vzz_1e21_V_per_m2": -2.74, "asymmetry": 0.37}, "I": {"Vzz_1e21_V_per_m2": 2.83, "asymmetry": 0.29, "Vzz_axis": "along b", "isotope": "127I", "quadrupole_coupling_size_MHz": 47.1, "highest_NQR_line_MHz": 13.9}}}, "ground_state": {"method": "r²SCAN+rVV10", "program": "dft", "energy_above_hull_meV_per_atom": 0, "magnetic_order": "none"}, "notes_on_the_results": {"notes": ["By Löwdin's projections, I's p orbital along the axis of Vzz holds 1.91 electrons, and the two across it 1.91 each on average. These counts move charge from anions to cations, so they compare only between sites with like neighbours, and to about 0.03 electron. In our tests an imbalance of under 0.2 electron followed the gradient poorly.", "The remaining notes are on the crystal's structure and ground state.", "At its size, the gap in r²SCAN+rVV10 is typically 20 to 40% too narrow, by our tests, and can be under half the real one."]}, "run_times": {"this_property": ["r²SCAN+rVV10 single point with electric field gradients (24 atoms, 48 k-points): 28 s on 16 vCPUs (Intel Xeon).", "r²SCAN+rVV10 single point (24 atoms, 48 k-points): 35 s on 16 vCPUs (Intel Xeon).", "Together these used 17 vCPU-minutes."]}}